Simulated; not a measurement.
{"formula": "YCoNiSi2", "space_group": "I-4m2", "property": "magnetic moments under pressure", "method": {"name": "r²SCAN, from cells of slightly less and more volume with the shape and atoms relaxed, at 0 K", "program": "dft", "known_error": "In our tests of r²SCAN on three strongly magnetic metals, the net moment's fall with pressure was within 12% of the measured one in two of them, but three times too small in YFe₂, and in 29 crystals whose d ln m/d ln V was 1 or more, another meta-GGA found no magnetic order in half, and typically differed by a factor of two in the rest."}, "notes": ["The remaining notes are on the crystal's structure and ground state.", "r²SCAN can give a metal moments that are too large, or that the real one lacks, and can choose the wrong order."], "structure": {"cell": {"a": 3.932, "c": 9.558}, "sites": [["Y", "2a", 0, 0, 0], ["Co", "2c", 0, 0.5, 0.25], ["Ni", "2d", 0, 0.5, 0.75], ["Si", "4e", 0, 0, 0.3715]], "relaxed_in": "r²SCAN", "starting_structure": "a calculated one from the Alexandria database"}, "values": {"log_moment_slope_with_log_volume": 0.98, "hydrostatic_bulk_modulus_GPa": 144}, "ground_state": {"method": "r²SCAN", "program": "dft", "energy_above_hull_meV_per_atom": 0, "magnetic_order": "ferromagnetic"}, "notes_on_the_results": {"notes": ["With 2% less and more volume (steps of 0.02 in ln V), and the shape and atoms relaxed, in the same magnetic order, the pressure changes by +3.01 and −2.74 GPa, which is a bulk modulus of 144 GPa. Each 1% of volume changes a by 0.35% and c by 0.31%.", "The integral of the spin density's size, which is 0.34 μB per atom, changes by −1.90% when squeezed and by +2.00% when stretched, so d ln m/d ln V is 0.98. The net moment changes by −0.020 and +0.023 μB per formula unit."]}, "run_times": {"this_property": ["r²SCAN relaxation in a fixed cell, 5 runs (5 atoms, 1,200 k-points, spin-polarised): from 12 s (1 step) to 14 s (3 steps) on 16 vCPUs (AMD EPYC), summing to 66 s."]}}